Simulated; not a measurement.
{"series": "The residual resistivity of Ni2Al3 (D513) with O between the sites (begun at the place that a DFT search chose)", "what_changes": "their number", "about": "These values are gathered from the members' own records, and the series may have further members that aren't given here. A pair of members is compared in the methods that have both. The methods disagree on it if two put it in opposite orders, each by more than any stated margin, and it's otherwise too close to tell if one is within that margin. Signs are counted likewise. A percentage is null where the mean size is within the margin. Agreement between methods doesn't show that they're right.", "quantities": [{"quantity": "the residual resistivity, in µΩ·cm", "methods_and_checks": ["The Kubo–Greenwood formula on plane-wave DFT in VASP, with our own extrapolation from an added scattering rate η to none, in three random supercells of about 200 sites, with their atoms at rest after relaxations by a learned potential and then PBEsol. The cells' scatter leaves a value unsure by several per cent or more, in all the methods alike, so close members' order is unsure. We didn't calculate whether a crystal would hold so much disorder. We compared about 680 of our results with about 3 defects for each 100 sites, in PBEsol, with the dilute limit by another method and program, which they needn't match exactly. In hosts with ample carriers, about 530 defects with no spin gave a median of 0.99 times that limit, with four fifths between 0.78 and 1.22 times, and all between 0.3 and 2.5. Another 70 weak scatterers, whose limit is under 5 µΩ·cm, gave 0.8 to 2.3 times, and 34 that were run with spin 0.2 to 1.9. In semimetals and other hosts with few carriers, 46 gave 0.1 to 3.3 times. That leaves out the cases that we call unresolved and ten whose guests lay in another place, and no larger amount was compared. The functionals share these errors, so their spread is no bound on them. This method narrowly passed its lab check on crystals. r²SCAN (or PBEsol, for three with moments) was off by a factor of 1.32 on average, where our limit for passing is 1.35, against the measured residual resistivities of 21 crystals with 2 to 26% of vacancies or solutes. It gave 0.6 to 1.3 times the measured value, but 3.5 times for one nitride whose perfect crystal is unstable. It put in the right order all ten pairs that differ only in amount, and whose measured values differ by over 20%. None had interstitials or exchanged atoms, and none was of NiAl, TiN, Ru, Mo, Rh or Ir."]}]}